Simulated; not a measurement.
{"material": "amorphous Si₅₆Ca₃₂Y₁₂ oxide", "nominal_atomic_percent": {"Ca": 12.21, "O": 61.83, "Si": 21.37, "Y": 4.58}, "how_its_cells_were_made": "The learned potential PET-MAD-S 1.6 cooled 6 melts of about 98 atoms (starting temperature 3500 to 4200 K) at 77 to 92 K/ps, with its pressure corrected to DFT's, to 45% of their starting temperature, and then to 300 K in a few ps. VASP, in r²SCAN+rVV10 without spin, then relaxed each glass's atoms and volume at 0 K. Springs kept the hot anions from pairing. So fast a quench leaves more disorder than a real glass has, and the composition may really crystallise or unmix.", "cell": "Number 5 of 6. One cell's values scatter about the glass's.", "atoms_in_the_cell": {"Ca": 12, "O": 60, "Si": 21, "Y": 4}, "structure": {"method": "A learned potential's quench, last relaxed in r²SCAN+rVV10 by our DFT code.", "cubic_cell_side_angstrom": 10.929, "positions_angstrom": {"Ca": [[5.01, 6.58, 0.41], [0.74, 8.05, 9.41], [3.94, 1.54, 5.57], [1.98, 4.95, 4.29], [0.84, 1.95, 6.93], [7.29, 0.37, 4.48], [9.48, 4.11, 2.35], [2.28, 7.28, 6.36], [3.06, 3.28, 9.21], [9.77, 3.49, 9.46], [9.06, 6.62, 4.88], [6.01, 7.61, 6.58]], "O": [[0.79, 6.89, 0.44], [6.41, 9.78, 2.94], [9.35, 0.02, 3.53], [0.87, 9.1, 7.01], [2.46, 0.4, 6.64], [7.96, 2.46, 10.61], [10.55, 4.38, 0.32], [1.64, 6.34, 8.28], [4.53, 4.79, 1.76], [5.68, 5.33, 7.38], [6.9, 2.52, 3.24], [6.88, 1.19, 7.95], [0.87, 3.8, 8.14], [1.95, 1.39, 9.08], [7.54, 6.12, 9.12], [4.05, 2.7, 0.36], [2.45, 0.68, 3.17], [0.26, 10.35, 9.54], [6.81, 0.68, 1.06], [7.13, 7.99, 4.69], [8.21, 10.67, 9.95], [2.48, 3.22, 2.53], [2.7, 9.52, 9.44], [4.47, 0.25, 1.84], [0.42, 10.9, 5.19], [0.63, 5.29, 2.48], [9.44, 1.78, 7.75], [0.23, 9.97, 1.99], [1.71, 2.63, 4.84], [10.03, 5.6, 8.35], [9.31, 8.12, 8.84], [9.46, 0.91, 1.04], [8.26, 4.55, 4.33], [2.16, 0.19, 0.48], [4.62, 8.08, 3.88], [8.18, 6.82, 6.8], [10.3, 8.54, 4.38], [3.93, 8.52, 7.18], [0.16, 1.8, 2.7], [3.71, 5.58, 5.68], [9.19, 6.64, 2.56], [0.51, 5.57, 6.02], [5.67, 9.19, 0.54], [4.98, 7.89, 9.41], [5.61, 0.08, 5.98], [2.85, 9.17, 2.23], [5.66, 4.51, 9.93], [2.07, 7.2, 3.72], [8.91, 10.34, 5.94], [4.95, 10.5, 8.64], [2.59, 9.37, 4.92], [7.72, 2.38, 5.74], [8.03, 7.51, 0.37], [6.45, 7.08, 2.31], [7.57, 4.98, 1.3], [3.98, 3.26, 7.07], [7.64, 3.71, 8.1], [2.28, 4.67, 0.34], [5.66, 3.86, 5.15], [7.08, 9.47, 7.7]], "Si": [[7.14, 3.45, 4.56], [4.69, 4.51, 6.33], [7.93, 2.26, 7.36], [3.06, 8.45, 3.68], [8.82, 6.7, 8.23], [4.09, 9.07, 8.67], [6.58, 4.85, 8.67], [6.09, 10.75, 7.49], [0.6, 5.31, 7.63], [5.82, 10.4, 1.52], [9.99, 10.05, 4.8], [7.89, 6.54, 1.61], [1.64, 10.13, 6.03], [1.64, 2.07, 3.34], [3.35, 3.81, 1.27], [10.34, 0.36, 2.25], [0.81, 5.31, 0.85], [2.9, 10.76, 1.84], [6.19, 8.21, 3.46], [8.14, 0.92, 0.1], [1.76, 10.91, 9.81]], "Y": [[7.07, 8.72, 9.87], [9.46, 10.24, 8.09], [0.23, 7.79, 2.44], [6.21, 3.26, 0.96]]}}, "density": {"method": "The volume that VASP's r²SCAN+rVV10 gave after the learned potential's quench.", "known_error": "It was 4% from the measured density (root mean square) in 45 oxide glasses and dense films.", "g_per_cm3": 3.04}, "thermal_conductivity": {"method": "Calculated by the harmonic theory of Allen and Feldman, in r²SCAN+rVV10 without spin, by our plane-wave PAW DFT code. That relaxed the cell's atoms again at its volume, to 0.003 eV/Å, and found its force constants by perturbation theory, at 500 eV and Γ. They were interpolated to 4×4×4 wavevectors, with the long-ranged forces of the Born charges. A mode's diffusivity sums its couplings to the others by the heat flux, and we gave that sum's delta function a Gaussian's standard deviation of 1.3 meV, which is four spacings of the lower half of the modes. The modes have Bose–Einstein statistics, and the structure is frozen at every temperature. Anharmonicity, the long free paths of sound waves, any electrons' heat and a film's interfaces are left out.", "known_error": "It usually reads low, and it failed its check on films. For about 55 bulk oxide glasses at room temperature, it gave a median 0.8 of the measured value, and 0.65 to 1.1 for eight in ten. About a quarter of those were measured as diffusivities, which we multiplied by our own heat capacities. For 19 oxide and nitride films the median was 0.8 too, but that range was 0.5 to 1.6, and it predicted the changes between one laboratory's films no better than assuming none. In–Zn and In–Ga–Zn oxides read 0.45 to 0.75, and no oxide of Hf or Zr could be checked. Other temperatures are nearly unchecked, and the cold values can be much lower still, as Si₃N₄'s was at 100 K.", "at_300_k_w_per_m_k": 0.81, "along_x_y_and_z_at_300_k_w_per_m_k": [0.892, 0.782, 0.755], "by_temperature_w_per_m_k": {"100 K": 0.448, "150 K": 0.599, "200 K": 0.696, "250 K": 0.762, "300 K": 0.81, "400 K": 0.874, "500 K": 0.914, "600 K": 0.939}}, "dielectric_response": {"method": "Perturbation theory in r²SCAN+rVV10 by our DFT code, on a shifted 2×2×2 mesh, with the ions' part from the harmonic modes at Γ. One soft mode can dominate that part in a cell.", "known_error": "These weren't themselves checked against measurements. In 356 oxide cells both constants were a median 2% above those of a method in VASP, whose static constant erred by about 25% against measured oxides. That one was 1.6 to 1.8 times too high for five of nine films with much La or Zr, and only 0.4 to 0.6 of the four highest measured constants, those of Nb₂O₅, SrTa₂O₆, LaLuO₃ and a bismuth borate.", "electronic_dielectric_constant": 2.73, "static_dielectric_constant": 9.79, "mean_born_charges_e": {"Ca": 2.38, "O": -1.82, "Si": 3.16, "Y": 3.62}}, "run_times": ["r²SCAN+rVV10 relaxation, perturbation theory with a field and Allen–Feldman sums in our DFT code (97 atoms): 299 s on 16 vCPUs (AMD EPYC)."]}